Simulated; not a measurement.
{"formula": "Cu6Sn5", "space_group": "C2/c", "property": "optical response and colour of a metal", "method": {"name": "r²SCAN", "program": "dft", "known_error": "In our tests on 21 metals, its reflectance near 633 nm missed the measured one by 4 percentage points in the median, but by 19 to 28 in copper, TiN and AuAl₂, and in an earlier test by 38 in VN."}, "notes": ["The spectrum is that of independent particles, without local fields or spin–orbit coupling. The free electrons' damping isn't calculated, but taken as 0.1 eV. The transitions between bands are smeared by 0.1 eV, and their lifetimes, which would smooth peaks and dips, are left out.", "A reflectance is a flat surface's at normal incidence, and the colour is that of its mirror reflection in daylight. They and ε are means over polarisations. The film is free-standing and has that mean ε, and the sunlight is AM1.5G. The sphere is far smaller than the wavelength, and a value for a range is a mean over photon energy.", "r²SCAN puts the filled d bands of Cu too high, so any transitions from them begin too low, in a true metal by some tenths of an eV.", "The lowest plasmon is taken as the first energy at which ε₁ rises through zero with an ε₂ under 2, or under 5 if that zero is sharp. The strongest peak of energy loss can lie far higher. Over 8 eV ε₁ often grazes zero, so the plasmon can be many eV wide, and another zero could have counted. Its energy hasn't been tested against measurement.", "The remaining notes are on the crystal's structure and ground state.", "r²SCAN puts grey tin, the reference for Sn, about 0.1 eV per atom too far below white tin, the metal (against the real difference in Mehl et al., arXiv:2010.07168). So a metal's formation energy can be about 0.1 eV too high for each Sn atom, as our fit to measured intermetallics also finds, with a wide scatter. That changes its energy above the hull only where elemental Sn is a competing phase."], "structure": {"cell": {"a": 10.985, "b": 7.276, "c": 9.831, "beta": 98.58}, "sites": [["Cu", "4a", 0, 0, 0], ["Cu", "4e", 0, 0.1613, 0.25], ["Cu", "8f", 0.1013, 0.4749, 0.2034], ["Cu", "8f", 0.1938, 0.0047, 0.8914], ["Sn", "4e", 0, 0.801, 0.25], ["Sn", "8f", 0.1081, 0.3373, 0.4706], ["Sn", "8f", 0.2137, 0.1556, 0.1429]], "relaxed_in": "r²SCAN", "starting_structure": "a measured one from the Crystallography Open Database"}, "values": {"unscreened_plasma_energy_of_free_electrons_eV": 5.87, "least_unscreened_plasma_energy_over_polarisations_eV": 5.6, "polarisation_of_plasmon_and_onset": "in the direction in which the crystal conducts best", "lowest_plasmon_eV": 14.4, "interband_onset_eV": null, "reflectance_percent": {"450 nm": 73, "550 nm": 79, "633 nm": 78, "650 nm": 78}, "permittivity_at_633_nm": {"ε1": -26, "ε2": 26}, "interband_ε2": {"0.5 eV": 132, "0.75 eV": 71, "1 eV": 44, "1.25 eV": 40, "1.5 eV": 40, "2 eV": 24, "3 eV": 8.8, "5 eV": 6.1}, "plasmonic_quality_−ε1/ε2_at_633_nm": 0.99, "colour_CIELAB": {"L*": 91, "a*": -2, "b*": 4, "C*": 5}, "sunlight_absorbed_by_an_opaque_piece_percent": 22, "daylight_through_a_10_nm_film_percent": 17, "width_of_hyperbolic_range_eV": 0.0, "absorption_of_a_small_sphere_in_water_um2_per_um3": {"400 to 700 nm": 12, "700 to 1350 nm": 2.6}, "mean_interband_ε2_from_800_to_2500_nm": 59}, "ground_state": {"method": "r²SCAN", "program": "dft", "energy_above_hull_meV_per_atom": 19, "magnetic_order": "none"}, "notes_on_the_results": {"notes": ["The free electrons' plasma energy is 5.87 eV (6.3 nearly perpendicular to the ab plane, 5.7 along b and 5.6 at 5° from a). The plasmon is given for light polarised in the direction in which the crystal conducts best. With the transitions between bands, the lowest plasmon lies at 14.40 eV, where that polarisation's ε₁ rises through zero and ε₂, with the free electrons' part, is 0.54.", "For light polarised in the direction in which the crystal conducts best, the ε₂ of the transitions between bands is already over 1 at 0.3 eV, the lowest energy that is looked at, so no onset is given. A clear window, in which it stays under 1 just above the plasmon, is looked for only where the plasmon lies under 5 eV.", "At 633 nm, depending on the polarisation, the reflectance runs from 74 to 80%, a contrast of 6 points.", "The absorption of a small sphere of it in water has no strong, clear peak between 0.5 and 5 eV, but rises to 86 μm² per μm³ by 5 eV. The sphere's plasmon needs ε₁ near −3.5 and a small ε₂."]}, "run_times": {"this_property": ["r²SCAN single point with independent-particle optics (22 atoms, 160 k-points, 114 empty bands): 4.4 h on 16 vCPUs (AMD EPYC)."]}}